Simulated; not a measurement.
{"series": "The ions of MoCl3(PMe3)ₙ, in the gas", "what_changes": "the number of PMe3 ligands, n", "about": "These values are gathered from the members' own records, and the series may have further members that aren't given here. A pair of members is compared in the methods that have both. The methods disagree on it if two put it in opposite orders, each by more than any stated margin, and it's otherwise too close to tell if one is within that margin. Signs are counted likewise. A percentage is null where the mean size is within the margin. Agreement between methods doesn't show that they're right.", "quantities": [{"quantity": "the vertical ionisation energy, in eV", "methods_and_checks": ["Single points in PySCF, in a triple-zeta basis with diffuse functions (quadruple zeta for CCSD(T)), on ωB97X-D3(BJ) structures, with a shared spin–orbit shift and, unless the value is vertical, zero-point energy. A member may never have been made. The check that follows covers only the members that are marked as within it. On 24 measured vertical ionisation energies of transition metals' compounds (d⁰ and d¹⁰ halides and oxides, metallocenes and two carbonyls), ωB97M-V is off by a mean of 0.22 eV (2.3%), which passes the limit of 5% that was set beforehand, as do its trends."], "members": [{"member": "MoCl3", "ωB97M-V": 9.31, "PBE0-D3(BJ)": 9.18, "r²SCAN-D4": 8.9, "B2GP-PLYP-D3(BJ)": 9.03, "CCSD(T)": 9.13}, {"member": "MoCl3(PMe3)", "note": "The doublet of MoCl3(PMe3) lies too close to its quartet to be sure of its spin.", "ωB97M-V": 7.21, "PBE0-D3(BJ)": 7.05, "r²SCAN-D4": 6.85, "B2GP-PLYP-D3(BJ)": 6.95}, {"member": "MoCl3(PMe3)2", "ωB97M-V": 6.94, "PBE0-D3(BJ)": 6.74, "r²SCAN-D4": 6.54, "B2GP-PLYP-D3(BJ)": 6.68}], "agreement": {"margin": 0.05, "all methods": {"on_each_member's_sign": {"agree": 3, "disagree": 0}, "on_each_pair's_order": {"agree": 3, "disagree": 0}}, "PBE0-D3(BJ) against ωB97M-V": {"on_each_member's_sign": {"agree": 3, "disagree": 0}, "on_each_pair's_order": {"agree": 3, "disagree": 0}, "mean_difference": -0.163, "mean_absolute_difference_as_percent_of_the_mean_size": 2.1, "mean_absolute_difference_in_changes_between_members_as_percent_of_their_mean_size": 3.0}, "r²SCAN-D4 against ωB97M-V": {"on_each_member's_sign": {"agree": 3, "disagree": 0}, "on_each_pair's_order": {"agree": 3, "disagree": 0}, "mean_difference": -0.39, "mean_absolute_difference_as_percent_of_the_mean_size": 5.0, "mean_absolute_difference_in_changes_between_members_as_percent_of_their_mean_size": 2.1}, "B2GP-PLYP-D3(BJ) against ωB97M-V": {"on_each_member's_sign": {"agree": 3, "disagree": 0}, "on_each_pair's_order": {"agree": 3, "disagree": 0}, "mean_difference": -0.267, "mean_absolute_difference_as_percent_of_the_mean_size": 3.4, "mean_absolute_difference_in_changes_between_members_as_percent_of_their_mean_size": 0.8}}}, {"quantity": "the adiabatic ionisation energy, in eV", "methods_and_checks": ["Single points in PySCF, in a triple-zeta basis with diffuse functions (quadruple zeta for CCSD(T)), on ωB97X-D3(BJ) structures, with a shared spin–orbit shift and, unless the value is vertical, zero-point energy. A member may never have been made. Each ion has the lowest form that any start reached. Other isomers weren't searched for, and may lie lower. The check that follows covers only the members that are marked as within it. On 23 measured adiabatic ionisation energies of transition metals' compounds (small oxides, carbonyls, Cp compounds and three monofluorides), ωB97M-V is off by a mean of 0.22 eV (2.9%), which passes the limit of 5% that was set beforehand, as do its trends."], "members": [{"member": "MoCl3", "ωB97M-V": 9.11, "PBE0-D3(BJ)": 8.98, "r²SCAN-D4": 8.77, "B2GP-PLYP-D3(BJ)": 8.86, "CCSD(T)": 8.98}, {"member": "MoCl3(PMe3)", "note": "The doublet of MoCl3(PMe3) lies too close to its quartet to be sure of its spin.", "ωB97M-V": 6.66, "PBE0-D3(BJ)": 6.49, "r²SCAN-D4": 6.36, "B2GP-PLYP-D3(BJ)": 6.41}, {"member": "MoCl3(PMe3)2", "ωB97M-V": 6.1, "PBE0-D3(BJ)": 5.92, "r²SCAN-D4": 5.83, "B2GP-PLYP-D3(BJ)": 5.84}], "agreement": {"margin": 0.05, "all methods": {"on_each_member's_sign": {"agree": 3, "disagree": 0}, "on_each_pair's_order": {"agree": 3, "disagree": 0}}, "PBE0-D3(BJ) against ωB97M-V": {"on_each_member's_sign": {"agree": 3, "disagree": 0}, "on_each_pair's_order": {"agree": 3, "disagree": 0}, "mean_difference": -0.16, "mean_absolute_difference_as_percent_of_the_mean_size": 2.2, "mean_absolute_difference_in_changes_between_members_as_percent_of_their_mean_size": 1.7}, "r²SCAN-D4 against ωB97M-V": {"on_each_member's_sign": {"agree": 3, "disagree": 0}, "on_each_pair's_order": {"agree": 3, "disagree": 0}, "mean_difference": -0.303, "mean_absolute_difference_as_percent_of_the_mean_size": 4.2, "mean_absolute_difference_in_changes_between_members_as_percent_of_their_mean_size": 2.3}, "B2GP-PLYP-D3(BJ) against ωB97M-V": {"on_each_member's_sign": {"agree": 3, "disagree": 0}, "on_each_pair's_order": {"agree": 3, "disagree": 0}, "mean_difference": -0.253, "mean_absolute_difference_as_percent_of_the_mean_size": 3.5, "mean_absolute_difference_in_changes_between_members_as_percent_of_their_mean_size": 0.3}}}, {"quantity": "the adiabatic electron affinity, in eV", "methods_and_checks": ["Single points in PySCF, in a triple-zeta basis with diffuse functions (quadruple zeta for CCSD(T)), on ωB97X-D3(BJ) structures, with a shared spin–orbit shift and, unless the value is vertical, zero-point energy. A member may never have been made. Each ion has the lowest form that any start reached. Other isomers weren't searched for, and may lie lower. The check that follows covers only the members that are marked as within it. On 36 measured adiabatic electron affinities of transition metals' compounds (mostly oxides and carbonyls, with only two halides), ωB97M-V is off by a mean of 0.20 eV (9.8%), which passes the limit of 12% that was set beforehand, as do its trends."], "members": [{"member": "MoCl3", "ωB97M-V": 2.52, "PBE0-D3(BJ)": 2.4, "r²SCAN-D4": 2.31, "B2GP-PLYP-D3(BJ)": 2.39, "CCSD(T)": 2.48}, {"member": "MoCl3(PMe3)", "note": "The doublet of MoCl3(PMe3) lies too close to its quartet to be sure of its spin.", "ωB97M-V": 2.25, "PBE0-D3(BJ)": 2.11, "r²SCAN-D4": 2.03, "B2GP-PLYP-D3(BJ)": 2.09}, {"member": "MoCl3(PMe3)2", "ωB97M-V": 1.76, "PBE0-D3(BJ)": 1.63, "r²SCAN-D4": 1.68, "B2GP-PLYP-D3(BJ)": 1.79}], "agreement": {"margin": 0.05, "all methods": {"on_each_member's_sign": {"agree": 3, "disagree": 0}, "on_each_pair's_order": {"agree": 3, "disagree": 0}}, "PBE0-D3(BJ) against ωB97M-V": {"on_each_member's_sign": {"agree": 3, "disagree": 0}, "on_each_pair's_order": {"agree": 3, "disagree": 0}, "mean_difference": -0.13, "mean_absolute_difference_as_percent_of_the_mean_size": 6.0, "mean_absolute_difference_in_changes_between_members_as_percent_of_their_mean_size": 2.6}, "r²SCAN-D4 against ωB97M-V": {"on_each_member's_sign": {"agree": 3, "disagree": 0}, "on_each_pair's_order": {"agree": 3, "disagree": 0}, "mean_difference": -0.17, "mean_absolute_difference_as_percent_of_the_mean_size": 7.8, "mean_absolute_difference_in_changes_between_members_as_percent_of_their_mean_size": 18.4}, "B2GP-PLYP-D3(BJ) against ωB97M-V": {"on_each_member's_sign": {"agree": 3, "disagree": 0}, "on_each_pair's_order": {"agree": 3, "disagree": 0}, "mean_difference": -0.0867, "mean_absolute_difference_as_percent_of_the_mean_size": 4.9, "mean_absolute_difference_in_changes_between_members_as_percent_of_their_mean_size": 25.0}}}, {"quantity": "the peak of the total cross section for ionisation by electrons, in Å²", "methods_and_checks": ["The binary-encounter-Bethe (BEB) model, on PySCF's Hartree–Fock orbitals with its threshold moved to DFT's ionisation energy, or on G₀W₀'s levels from ωB97X-D3(BJ). Both have core potentials beyond Ne. On 1 measured peak cross section of a transition metal's compound, BEB on Hartree–Fock's levels is off by 0.30 Å² (2.0%), but that is too few to judge."], "members": [{"member": "MoCl3", "BEB on Hartree–Fock's levels": 13.3, "BEB on G₀W₀'s levels": 15.2}, {"member": "MoCl3(PMe3)", "note": "The doublet of MoCl3(PMe3) lies too close to its quartet to be sure of its spin.", "BEB on Hartree–Fock's levels": 25.4, "BEB on G₀W₀'s levels": 29.9}, {"member": "MoCl3(PMe3)2", "BEB on Hartree–Fock's levels": 38.1, "BEB on G₀W₀'s levels": 45.2}], "agreement": {"BEB on G₀W₀'s levels against BEB on Hartree–Fock's levels": {"on_each_member's_sign": {"agree": 3, "disagree": 0}, "on_each_pair's_order": {"agree": 3, "disagree": 0}, "mean_difference": 4.5, "mean_absolute_difference_as_percent_of_the_mean_size": 17.6, "mean_absolute_difference_in_changes_between_members_as_percent_of_their_mean_size": 21.0}}}, {"quantity": "the mean static electronic polarisability, in Å³", "methods_and_checks": ["ωB97M-V without its VV10 term, in PySCF, with all electrons in x2c-TZVPPall and diffuse functions. The polarisability is the electronic part alone, from the dipole in small static fields. The check that follows covers only the members that are marked as within it. On 16 measured polarisabilities (of hydrides, halides, three metallocenes and OsO4), ωB97M-V is off by a mean of 0.31 Å³ (3.6%), which passes the limit of 6% that was set beforehand, as do its trends."], "members": [{"member": "MoCl3", "ωB97M-V": 12.4}, {"member": "MoCl3(PMe3)", "note": "The doublet of MoCl3(PMe3) lies too close to its quartet to be sure of its spin.", "ωB97M-V": 21.8}, {"member": "MoCl3(PMe3)2", "ωB97M-V": 31.3}]}]}